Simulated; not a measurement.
{"formula": "CuInS2", "space_group": "I-42d", "property": "relaxed structure and ground state", "method": {"name": "optB86b-vdW", "program": "VASP 6.6.1", "in_general": "The crystal is relaxed with density functional theory in VASP, a plane-wave PAW code, using optB86b-vdW, a nonlocal van der Waals functional, with spin. DFT starts from a learned potential's guess (PET-MAD or PET-OMat) where that lies near the starting structure, and from the starting structure too where the guess goes far. A few collinear magnetic orders are tried wherever a moment survives, and the relaxation keeps the starting symmetry unless such an order lowers it. All this is at 0 K, for perfectly ordered crystals, without zero-point energy, spin–orbit coupling or a Hubbard U. VASP gives the energies, forces and stresses, and our own optimiser moves the atoms and the cell, with the stress corrected for the finite cutoff."}, "values": {"volume_Å3_per_atom": 21.37, "density_g_per_cm3": 4.71, "formation_energy_eV_per_atom": -0.515, "band_gap_eV": 0.0, "magnetic_order": "none"}, "structure": {"cell": {"a": 5.535, "c": 11.16}, "sites": [["Cu", "4a", 0, 0, 0], ["In", "4b", 0, 0, 0.5], ["S", "8d", 0.2193, 0.25, 0.125]], "relaxed_in": "optB86b-vdW", "starting_structure": "a measured one from the Crystallography Open Database", "before_relaxation": {"space_group": "I-42d", "cell": {"a": 5.523, "c": 11.12}, "sites": [["Cu", "4a", 0, 0, 0], ["In", "4b", 0, 0, 0.5], ["S", "8d", 0.214, 0.25, 0.125]]}}, "measured": ["Measured at an unlisted temperature: a = 5.523 Å and c = 11.120 Å (Brandt et al., Solid State Communications, 1973; COD 9009929). The relaxed volume is 0.8% larger. In the measured cell, the relaxed fractional coordinates put every atom within 0.03 Å of its measured place."], "notes_on_the_results": {"notes": ["Relaxed CuInS₂: space group I-42d, 8 atoms in the primitive cell, 21.37 Å³ per atom, 4.71 g/cm³", "Neighbours: Cu has 4 S at 2.31 Å [CuS₄ tetrahedron]. In has 4 S at 2.51 Å [InS₄ tetrahedron]. S has 2 Cu at 2.31 Å and 2 In at 2.51 Å. The shortest Cu–In distance is 3.91 Å, Cu–Cu 3.93 Å and In–In 3.93 Å.", "Formation energy: −0.515 eV per atom, from fcc Cu (space group Fm-3m), tetragonal In (space group I4/mmm) and orthorhombic S₈ (space group Fddd).", "Magnetism: no moments. No lower state came from starting with parallel spins.", "Band gap (optB86b-vdW): none, or under 0.05 eV, as the valence and conduction bands touch or nearly do. They are at most 0.01 eV apart, and the search goes no further. The density of states at the Fermi level, averaged over about 0.1 eV, is under 0.02 per eV per atom."]}, "run_times": {"this_calculation": ["VASP, optB86b-vdW single point, 4 runs (8 atoms): from 36 s (147 k-points, light settings) to 64 s (147 k-points, spin-polarised, light settings) on 16 vCPUs (AMD EPYC), summing to 3.5 min.", "The learned potential PET-OMat, finite-difference Hessian to precondition DFT's relaxation (8 atoms): 10 s on 4 vCPUs (AMD EPYC).", "VASP, optB86b-vdW relaxation (8 atoms, 147 k-points, 3 steps): 2.4 min on 16 vCPUs (AMD EPYC).", "VASP, optB86b-vdW single point with band energies (8 atoms, 245 k-points, bands at 283 k-points): 4.3 min on 16 vCPUs (AMD EPYC).", "Together these used 2.7 vCPU-hours."]}}